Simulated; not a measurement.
{"formula": "In3GaAs4", "space_group": "P-43m", "property": "point defect", "of": {"defect": "In vacancy"}, "method": {"name": "r²SCAN+rVV10 supercell at one k-point, searched from several starting structures in PBEsol, corrected for its size, and set against HSE06's band edges", "program": "VASP 6.6.1, with our DFT code for the band edges and the permittivity, and pydefect 0.10.1 for the correction", "known_error": "This sort of defect wasn't checked systematically, but donors' levels deeper than 0.1 eV were 0.4 eV from measured ones on average, and anion vacancies' 0.6 eV; formation energies were 0.5 eV off for Schottky and Frenkel pairs, nearly all in halides, and a like calculation of neutral oxygen vacancies was 0.8 eV off."}, "notes": ["Charges from +3 to −3 were calculated, in a supercell of 48 atoms whose images lie 10.3 Å apart. There, at one mean-value k-point, away from Γ, VASP relaxed 33 defect structures with PBEsol, and then, with r²SCAN+rVV10, the best at each charge that the defect held. A relaxation stops, often at its first step in the second functional, once it is predicted to gain under 4 meV more in the first or 8 meV in the second, and that gain is counted. One that runs out of steps may have up to 50 meV left. The size correction (after Kumagai and Oba) uses a static permittivity of 14.5, from our DFT code's perturbation theory with r²SCAN. That functional gives this crystal a direct gap of only 0.28 eV, so the permittivity is a rough one, from a coarse k-mesh that avoids the points of high symmetry."], "caution": "Some of these results are doubtful; see the notes after them.", "values": {"host_band_gap_eV": 0.58, "stable_charges": [1, -3], "further_charges_may_be_stable": true, "transition_levels": [{"charges": "+1/-3", "above_valence_band_eV": 0.57, "below_conduction_band_eV": 0.02}], "formation_energy_with_fermi_level_at_valence_band_top_eV": {"+3": 2.26, "+2": 2.41, "+1": 2.08, "-1": 3.57, "-2": 3.94, "-3": 4.34}, "formation_energy_with_fermi_level_in_mid_gap_eV": 2.37, "growth_for_these_energies": {"favours_the_defect": "most", "chemical_potentials_from_elements_at_0_K_eV": {"In": -0.72}, "in_equilibrium_with": ["the phases into which the crystal would decompose, in its place", "elemental As", "solid InAs from the Materials Project"]}, "opposite_growth": {"chemical_potentials_from_elements_at_0_K_eV": {"In": 0.0}, "in_equilibrium_with": ["the phases into which the crystal would decompose, in its place", "elemental In"], "adds_to_formation_energy_eV": 0.72}, "capture_of_a_carrier": {"charge_before": -3, "captures": "hole", "zero_phonon_line_eV": 0.4, "relaxation_energy_eV": 0.07, "mean_phonon_energy_meV": null, "huang_rhys_factor": null, "classical_barrier_to_nonradiative_capture_eV": null, "emission_peak_if_radiative_eV": 0.33, "emission_width_at_300_K_eV": 0.14}}, "structure": {"cell": {"a": 5.973}, "sites": [["In", "3c", 0, 0.5, 0.5], ["Ga", "1a", 0, 0, 0], ["As", "4e", 0.2395, 0.2395, 0.2395]], "relaxed_in": "r²SCAN+rVV10", "starting_structure": "an ordered model of a disordered alloy, made by putting other elements into a structure from the Materials Project or the Crystallography Open Database and relaxing it with the learned potential PET-OMat"}, "ground_state": {"method": "r²SCAN+rVV10", "program": "our DFT code", "energy_above_hull_meV_per_atom": 15, "magnetic_order": "none"}, "notes_on_the_results": {"notes": ["Aligned by the mean electrostatic potential, HSE06's valence-band top lies 0.14 eV below r²SCAN+rVV10's, and its conduction-band bottom 0.18 eV above r²SCAN+rVV10's, whose gap is 0.26 eV with the supercell's settings. Unless it is said below, a deep level stays put while those edges move, so its depth changes by that edge's shift.", "The level (+1/−3) takes more than one electron at once (negative U), and there the charge 0 lies 0.01 eV higher by a hydrogen-like estimate, −1 lies 0.36 eV higher and −2 lies 0.16 eV higher.", "At a charge of −3, its 4 nearest As (at first 2.62 Å away) move about 0.4 Å inwards. At a charge of +1, one As atom nearby moves 2.5 Å, into the empty site, and then has 3 As at 2.51 Å.", "At a charge of +3 it or the atoms near it can rearrange, but the best such structure that was found misses being stable by 0.18 eV where it comes nearest: one As atom nearby moves 2.5 Å, into the empty site, and then has 3 As at 2.49 Å.", "These energies put the crystal 15 meV per atom above its competing phases of other formulas, which is within the functional's error, so it is taken as level with them, which narrows the chemical potentials' range or fixes them.", "At a charge of −3 the defect can capture a hole from the valence-band top, which frees 0.40 eV. The atoms then move, by 1.8 amu^½ Å in mass-weighted distance, and give 0.07 eV to phonons, so the emission peaks at 0.33 eV. They relax too little within the cell for the phonons' energy to be told from noise, but by a classical estimate the band is 0.14 eV wide at half its height at 300 K. As it came, that energy is 15 meV, for a Huang–Rhys factor of 4.8, which is only for information. The two states' parabolas cross 0.38 eV up, which is the classical barrier to capture without light. Any error in HSE06's gap passes into these energies. This capture is at the level (−2/−3), 0.40 eV above the valence-band top and 0.18 eV below the conduction-band bottom. That isn't among the levels above, since the state at a charge of −2 misses being stable by 0.16 eV where it comes nearest. In that state, with one unpaired electron and 44% of the atoms' spin on two As, its 4 nearest As (at first 2.62 Å away) move about 0.4 Å inwards. With so little relaxation the barrier can't be told from noise either. In our tests in GaN, this method's emission peaks were 0.15 to 0.9 eV too low.", "At a charge of −1 or above, the vacancy's holes can bond the anions around it in many ways. So further starting structures brought those anions together, or moved one towards the empty site. The most promising new structures, if any, were also relaxed in r²SCAN+rVV10, and count where it finds them clearly lower. A still lower one isn't ruled out. That near the conduction-band bottom, and at so high a charge, (+1/−3) may not lie in the gap at all, given the error of the correction for the cell's size.", "The size correction reaches 1.7 eV, so the energy at a charge of −3 is less sure. At a charge of +1 it has in effect become As on In's site beside a vacancy of As. No barrier to that change was calculated, so a plain vacancy may persist, with other levels. Only the nearest neighbours are listed, so longer bonds may be left out.", "The remaining notes are on the crystal's structure and ground state.", "In r²SCAN+rVV10, a gap as narrow as this crystal's is often half the real one, or less."]}, "run_times": {"this_property": ["Our DFT code, r²SCAN single point, 2 runs (8 atoms): 9 s (54 k-points) and 15 s (256 k-points) on 4 vCPUs (Intel Xeon).", "Our DFT code, r²SCAN single point with band energies, 4 runs (8 atoms): from 9 s (5×5×5 k-mesh, bands at 4 k-points) to 16 s (108 k-points, bands at 51 k-points) on 4 vCPUs, summing to 47 s.", "Our DFT code, HSE06 single point with band energies, 2 runs (8 atoms, 5×5×5 k-mesh): 37 s (bands at 1 k-point) and 44 s (bands at 3 k-points) on 16 vCPUs (AMD EPYC).", "Our DFT code, r²SCAN DFPT permittivity and Born charges with their ground state (8 atoms, 54 k-points): 3.3 min on 4 vCPUs (Intel Xeon).", "Our DFT code, r²SCAN DFPT Γ-point phonons with their ground state (8 atoms, 54 k-points): 17 min on 4 vCPUs (Intel Xeon).", "pydefect, finite-size charge corrections, 41 runs: 2 to 3 s each on 4 vCPUs, summing to 84 s.", "Its runs, timed or not, include those on the perfect crystal, and any on an element, but not those behind its hull of competing phases."]}}